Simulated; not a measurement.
{"formula": "Na6MnTe4", "space_group": "P6_3mc", "property": "magnetic ground state among collinear orders", "method": {"name": "r²SCAN+rVV10", "program": "dft", "known_error": "On insulators without a U in our tests, it told rightly whether a magnet has a net moment or is an antiferromagnet in 124 of 135, missed measured ordered moments by 0.4 μB on average, and gave an order to 9 of 22 that really have none. Its competing phases and elements may have used one too. Put on one zero, their energies agreed within 0.13 meV per atom in nine of ten, but about one magnetic run in fifty ended in another state."}, "notes": ["The moments are spins alone, and a site's is that within a sphere whose radius is about 0.4 of its atom's shortest bond.", "The values with spin–orbit coupling rest on a further run, with no atom moved and the spins started along c. All the others leave it out.", "Without a U, the gap in r²SCAN+rVV10 of a compound with moments on an open d shell can be several times too narrow.", "With spin–orbit coupling a gap in r²SCAN+rVV10 is usually too narrow, so it needn't be nearer the real one than the gap without."], "caution": "Some of these results are doubtful; see the notes after them.", "structure": {"cell": {"a": 9.999, "c": 7.62}, "sites": [["Na", "6c", 0.1498, 0.8502, 0], ["Na", "6c", 0.4738, 0.5262, 0.3271], ["Mn", "2b", "1/3", "2/3", 0.7056], ["Te", "2b", "1/3", "2/3", 0.0644], ["Te", "6c", 0.1842, 0.8158, 0.5964]], "relaxed_in": "r²SCAN+rVV10", "starting_structure": "a measured one from the Crystallography Open Database"}, "values": {"magnetic_order": "antiferromagnetic", "kind_of_order_is_decided_in_this_method": true, "net_moment_μB_per_formula_unit": 0.0, "site_moments_μB": {"Mn": [4.32, -4.32]}, "with_spin_orbit": {"sizes_of_spin_moments_μB": {"Mn": 4.32}}, "without_it_on_the_same_k_points": {"sizes_of_spin_moments_μB": {"Mn": 4.32}}, "list_of_orders": [{"order": "the ground state's order (spins opposed in half of the Mn–Mn pairs at 6.92 Å)", "energy_meV_per_magnetic_atom": -1.9}, {"order": "spins opposed in 2/3 of the Mn–Mn pairs at 6.92 Å", "energy_meV_per_magnetic_atom": -1.9}, {"order": "spins opposed in all of the Mn–Mn pairs at 6.92 Å", "energy_meV_per_magnetic_atom": -1.6}, {"order": "spins opposed in 1/3 of the Mn–Mn pairs at 6.92 Å", "energy_meV_per_magnetic_atom": -1.4}, {"order": "parallel spins", "energy_meV_per_magnetic_atom": 0}]}, "ground_state": {"method": "r²SCAN+rVV10", "program": "dft", "energy_above_hull_meV_per_atom": 6}, "notes_on_the_results": {"notes": ["By their coarse meshes of k-points, the list's energies can be several meV off.", "Spins are opposed in half of the Mn–Mn pairs at 6.92 Å and in all at 7.62 Å. The spins form (101) layers 0.9 to 4.8 Å apart, two up and two down. With its spins parallel, the net moment is 5.00 μB per formula unit, which counts the spin outside the spheres too.", "This is the lowest state found from five collinear starts. The list's distances and energies, per Mn, are from rougher runs with fewer k-points, on the structure relaxed from parallel spins. With the full k-points, and relaxed only where that promised a gain, this state lies 1.9 meV per Mn below parallel spins. Relaxing this order promised next to no gain, so its structure is the one to which the parallel start relaxed.", "The ground state's band edges weren't searched for again with spin–orbit coupling, so its gap with that may be too wide."]}}